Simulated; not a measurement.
{"formula": "RhPd3Si2", "space_group": "Pmc2_1", "property": "orbital make-up of the electronic states", "method": {"name": "r²SCAN, with Löwdin's projections of the states", "program": "our DFT code", "known_error": "In our tests on 61 crystals, our DFT code and VASP agreed within 0.05 eV on a centre and 1 point on a share nine times in ten, but another choice of orbitals often changes a share by 10 to 60% of itself, and typically moves a centre by 0.1 eV, or by 0.3 for an early metal's d and 0.7 for a metal's p."}, "notes": ["Our DFT code projects the states on free atoms' orbitals, made orthogonal by Löwdin's method, and our own script averages over energy, so counts and shares are approximate.", "A shell's centre is the mean energy of the middle 80% of its filled states, over all its element's atoms, and its marks are the means around their 10% and 90% points. Its count includes its share of the bonds, so a formally empty shell has one too.", "Energies are from the Fermi level, and states are counted down to −12 eV, or −17 for Si 3p. A shell may have gaps between its marks, so its centre is a mean and needn't be a level. Weight in a distant band can pull a mark far out, and the centre too.", "Densities of states are of both spins, and are converged to about 5%, except beside narrow peaks and in dips. Those at the Fermi level are averaged over about 0.1 eV, so beside a steep edge they take in its tail.", "The rest of the states lies in shells that aren't named, such as most elements' outer s, or in no orbital, as between the atoms. Most metals' empty p shells aren't projected on, so their neighbours' counts and shares take in part of that weight."], "structure": {"cell": {"a": 3.82, "b": 7.37, "c": 5.913}, "sites": [["Rh", "2a", 0, 0.081, 0], ["Pd", "2a", 0, 0.321, 0.3826], ["Pd", "2b", 0.5, 0.1852, 0.6695], ["Pd", "2b", 0.5, 0.4172, 0.0592], ["Si", "2a", 0, 0.3637, 0.7925], ["Si", "2b", 0.5, 0.1246, 0.2649]], "relaxed_in": "r²SCAN", "starting_structure": "a calculated one from the Alexandria database"}, "values": {"filled_shells": {"Rh 4d": {"electrons_per_atom": 8.5, "centre_eV": -2.53, "lower_mark_eV": -5.3, "upper_mark_eV": -0.9}, "Pd 4d": {"electrons_per_atom": 9.3, "centre_eV": -3.85, "lower_mark_eV": -6.1, "upper_mark_eV": -1.7}, "Si 3p": {"electrons_per_atom": 2.7, "centre_eV": -4.58, "lower_mark_eV": -6.6, "upper_mark_eV": -1.1}}, "states_at_the_fermi_level_per_eV_per_atom": 0.24, "mean_states_per_eV_per_atom_in_ranges_from_the_fermi_level": {"−1.5 to 0 eV": 0.62, "−0.3 to 0 eV": 0.29, "0 to 0.3 eV": 0.23, "0 to 1.5 eV": 0.26}, "shares_at_the_fermi_level_percent": {"Rh 4d": 32, "Pd 4d": 28, "Si 3p": 27, "the rest": 13}, "states_at_the_fermi_level_per_eV_per_atom_of_its_element": {"Rh 4d": 0.45, "Pd 4d": 0.13, "Si 3p": 0.19}}, "ground_state": {"method": "r²SCAN", "program": "our DFT code", "energy_above_hull_meV_per_atom": 15, "magnetic_order": "none"}, "notes_on_the_results": {"notes": ["Within 1.5 eV of the Fermi level the density of states, per eV and atom and averaged over about 0.1 eV, is highest (1.09) at −1.15 eV. Within 1.5 eV of the Fermi level it is lowest (0.14) at +0.55 eV."]}, "run_times": {"this_property": ["Our DFT code, r²SCAN single point with density of states (12 atoms, 270 k-points, 1,683-point k-mesh for the density of states): 43 s on 16 vCPUs (AMD EPYC)."]}}